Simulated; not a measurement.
{"formula": "Sr2Ta2O7", "space_group": "Cmc2_1", "property": "band gap", "method": {"name": "HSE06, without phonons or spin–orbit coupling, but for the values that name the coupling", "program": "dft", "known_error": "In our tests on 35 oxides of early transition metals to which it gave over 4 eV, HSE06's gap was always wider than the measured one, mostly an edge of absorption, by 1.0 eV on average."}, "notes": ["The change that spin–orbit coupling makes to the gap is from HSE06 made self-consistent with it."], "values": {"band_gap_eV": 4.49, "gap_type": "direct", "valence_top_at": "Γ", "conduction_bottom_at": "Γ", "least_direct_gap_eV": 4.49, "band_gap_with_spin_orbit_eV": 4.46, "least_direct_gap_with_spin_orbit_eV": 4.46}, "measured": ["Measured on Sr2Ta2O7 (Cmcm): band gap 4.6 eV.", "Measured on Sr2Ta2O7 (Cmcm): band gap 4.6 eV (powder)."], "structure": {"cell": {"a": 3.959, "b": 27.291, "c": 5.7}, "sites": [["Sr", "4a", 0, 0.0533, 0], ["Sr", "4a", 0, 0.2133, 0.4835], ["Ta", "4a", 0, 0.3402, 0.4918], ["Ta", "4a", 0, 0.4449, 0.9975], ["O", "4a", 0, 0.0471, 0.501], ["O", "4a", 0, 0.1494, 0.9979], ["O", "4a", 0, 0.292, 0.7231], ["O", "4a", 0, 0.2954, 0.2468], ["O", "4a", 0, 0.3985, 0.7515], ["O", "4a", 0, 0.403, 0.267], ["O", "4a", 0, 0.4978, 0.7411]], "relaxed_in": "r²SCAN", "starting_structure": "a calculated one from the Materials Project"}, "ground_state": {"method": "r²SCAN", "program": "dft", "energy_above_hull_meV_per_atom": 0, "band_gap_eV": 3.5, "band_gap_with_spin_orbit_eV": 3.46, "magnetic_order": "none"}, "run_times": {"this_property": ["HSE06 single point with band energies (22 atoms, 36 k-points, bands at 4 k-points): 99 s on 16 vCPUs (AMD EPYC).", "HSE06 single point (22 atoms, 15 k-points): 33 s on 16 vCPUs (AMD EPYC).", "HSE06+SOC single point (22 atoms, 15 k-points): 4.3 min on 16 vCPUs (AMD EPYC).", "Together these used 1.7 vCPU-hours."]}}